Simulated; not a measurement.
{"material": "amorphous Ca₀.₆Si₀.₄O₁.₄ on monolayer WSe₂", "family": "amorphous insulators on monolayer channels", "design": {"channel": "WSe2", "host": "Ca", "guest": "Si", "share": 0.4, "nitrogen": 0}, "what": "one periodic stack of amorphous Ca₀.₆Si₀.₄O₁.₄ and monolayer WSe₂, with two interfaces", "formula": "Ca33W12H8O81Se24Si22", "method": "A stack is periodic, with one perfect trigonal prismatic sheet of 12 formula units between the two faces of a film of the insulator. The film was melted and quenched alone by the learned potential PET-MAD, with every mass set to 25 u, and four hydrogens on each face, which extra anions balance (two H₂O in an oxide). Restraints kept it within 21 Å, the anions apart, and each hydrogen on an anion near its face. That potential, with D3's dispersion, laid the sheet on the film and set the stack's height. Then r²SCAN+rVV10 relaxed its atoms for up to about eight steps at Γ, and r²SCAN at one other k-point lined up the sheet and the film's middle by the potentials at their atoms. The insulator's edges are medians over 6 cells of the glass alone, which PET-MAD quenched and r²SCAN relaxed. They are from PBE0 with 1/ε∞ of exact exchange, in one snapshot of PET-MAD's zero-point and 300 K vibrations. The sheet is cut from the 2H crystal, as r²SCAN+rVV10 relaxes that. Its edges are the free sheet's in HSE06, each moved as spin–orbit coupling moves r²SCAN's. The code is our DFT code, but for the crystal, the spin–orbit shifts and the glass's ε∞, which are VASP's.", "check_against_measurements": {"summary": "This method failed its check, against 20 barriers for holes by photoemission on MoS₂ and WS₂ of one or more layers. A change of insulator was 1.31 eV off (root mean square), where 0.5 was allowed and predicting no change gives 1.28. The values were 1.0 eV off, and the worst, one each of TiO₂ and ZnO, 2.5 eV. Three changes of channel on silica were 0.95 eV off, against 0.57. Six conduction edges by internal photoemission were from 0.4 eV too low to 1.4 eV too high. These figures are from before hydrogen was tethered to the anions in the melt. The channel's gap, which the barrier for electrons subtracts, is unchecked, as are the density, the permittivity and the bonds.", "properties": {}}, "caveats": ["The barriers rest on the dipoles of the film's faces, which the potential and the assumed amount of hydrogen set, and the standard errors leave that out. The potential feels no long-range field, and nothing keeps a film unpolarised. So a stack's barriers are for the film's middle, between faces whose own can differ by 2 eV. An insulator that is grown on a sheet may meet it quite differently, and its screening of the sheet's gap isn't included.", "A stack has a gap if r²SCAN gives it over 0.3 eV at its one k-point. The others are averaged in, and the mean is unsound if they are the majority.", "By our own rule, a cell is partly crystallised if its cations' strongest Bragg peak is over half a perfect crystal's. Glassy ones have 0.15 to 0.4 of it, and some lie between.", "The hybrid's gaps of these glasses can miss those of real films by about 2 eV either way. Silica's is 9.9 eV against a measured 8.9 (Afanas'ev and Stesmans, 2000).", "The quick quench leaves defects in some films, such as molecules of water, or silicon with under four anions."], "this_stack": {"electron_barrier_ev": 3.35, "hole_barrier_ev": 1.663, "r2scan_gap_at_one_k_point_ev": 1.038}, "mean_of_all_stacks": {"electron_barrier_ev": 2.675, "hole_barrier_ev": 2.337, "percent_with_a_gap": 100.0}, "partly_crystallised": false, "strongest_bragg_peak_of_the_cations": 0.183, "closest_pair_across_without_hydrogen": {"atoms": "Se–O", "angstrom": 2.94}, "hydrogens_on_no_anion": 0, "quench_ps": 14.4, "structure_from_learned_potential": {"lattice_angstrom": [[11.424, 0.0, 0.0], [-5.712, 9.894, 0.0], [0.0, 0.0, 25.755]], "sites_fractional": [["W", 0.1689, 0.6565, 0.0587], ["Se", 0.8334, 0.3234, 0.9941], ["Se", 0.8331, 0.3223, 0.1219], ["W", 0.3338, 0.9909, 0.0574], ["Se", 0.0017, 0.6539, 0.995], ["Se", 0.0004, 0.6579, 0.1222], ["W", 0.1673, 0.157, 0.0567], ["Se", 0.8344, 0.8236, 0.9919], ["Se", 0.8346, 0.8246, 0.1189], ["W", 0.3339, 0.4895, 0.0585], ["Se", 0.0015, 0.1593, 0.9921], ["Se", 0.9999, 0.1554, 0.1212], ["W", 0.5008, 0.8248, 0.0577], ["Se", 0.1695, 0.4909, 0.9942], ["Se", 0.1672, 0.4895, 0.1233], ["W", 0.4994, 0.3231, 0.0575], ["Se", 0.1682, 0.9908, 0.992], ["Se", 0.1667, 0.9907, 0.1217], ["W", 0.6662, 0.6566, 0.0567], ["Se", 0.3341, 0.3246, 0.9928], ["Se", 0.3322, 0.3212, 0.1221], ["W", 0.8332, 0.9915, 0.0561], ["Se", 0.4988, 0.6566, 0.993], ["Se", 0.5016, 0.6582, 0.122], ["W", 0.6652, 0.1559, 0.0576], ["Se", 0.3331, 0.8227, 0.9933], ["Se", 0.3344, 0.8252, 0.1225], ["W", 0.8325, 0.4897, 0.0582], ["Se", 0.5, 0.157, 0.9928], ["Se", 0.4995, 0.157, 0.1223], ["W", 0.0023, 0.8246, 0.0567], ["Se", 0.6672, 0.4896, 0.9929], ["Se", 0.6654, 0.491, 0.1219], ["W", 0.002, 0.3245, 0.0579], ["Se", 0.6656, 0.9905, 0.9924], ["Se", 0.6681, 0.9909, 0.1218], ["O", 0.8687, 0.5168, 0.3242], ["O", 0.4749, 0.2698, 0.3926], ["Ca", 0.8962, 0.7021, 0.279], ["O", 0.4972, 0.0547, 0.7757], ["Ca", 0.2901, 0.7531, 0.2732], ["O", 0.7108, 0.3917, 0.7348], ["O", 0.2994, 0.0212, 0.8411], ["O", 0.3691, 0.6485, 0.4877], ["O", 0.438, 0.3726, 0.6634], ["Ca", 0.7906, 0.6199, 0.842], ["O", 0.9486, 0.1411, 0.3357], ["O", 0.3001, 0.7735, 0.647], ["O", 0.2647, 0.8024, 0.5152], ["Ca", 0.3207, 0.5771, 0.3681], ["Si", 0.5003, 0.1988, 0.5514], ["O", 0.8995, 0.0776, 0.5569], ["Ca", 0.9284, 0.8647, 0.4153], ["O", 0.7773, 0.9229, 0.7409], ["O", 0.8545, 0.2913, 0.2846], ["Ca", 0.5756, 0.0803, 0.3109], ["Ca", 0.4015, 0.2687, 0.3073], ["Si", 0.9119, 0.1362, 0.4991], ["O", 0.8263, 0.5688, 0.5361], ["O", 0.2423, 0.9178, 0.4293], ["O", 0.8737, 0.8807, 0.8313], ["O", 0.3123, 0.9712, 0.3308], ["O", 0.7488, 0.8453, 0.3695], ["Si", 0.6682, 0.852, 0.6906], ["Si", 0.329, 0.8943, 0.3835], ["Si", 0.1895, 0.8792, 0.4888], ["Ca", 0.6588, 0.2599, 0.8055], ["O", 0.4956, 0.0648, 0.5714], ["O", 0.7488, 0.1665, 0.369], ["O", 0.0502, 0.2587, 0.7448], ["Si", 0.7905, 0.3918, 0.2843], ["O", 0.0349, 0.8925, 0.335], ["Ca", 0.3476, 0.2619, 0.8213], ["Si", 0.7736, 0.461, 0.5875], ["O", 0.2452, 0.9159, 0.7433], ["Si", 0.6221, 0.6036, 0.4491], ["O", 0.7686, 0.6505, 0.4273], ["O", 0.9579, 0.6187, 0.7026], ["O", 0.4911, 0.9272, 0.246], ["Ca", 0.9199, 0.7601, 0.6585], ["O", 0.9949, 0.8931, 0.7406], ["O", 0.3268, 0.8011, 0.8076], ["Ca", 0.6395, 0.1925, 0.4396], ["O", 0.6744, 0.6165, 0.3146], ["Ca", 0.6039, 0.5084, 0.7134], ["O", 0.4085, 0.4441, 0.7681], ["O", 0.49, 0.9734, 0.3904], ["O", 0.2115, 0.2799, 0.6064], ["O", 0.5784, 0.9058, 0.4868], ["O", 0.0434, 0.2849, 0.4899], ["O", 0.1487, 0.4904, 0.7929], ["Ca", 0.6644, 0.6607, 0.5798], ["O", 0.4396, 0.4843, 0.5746], ["O", 0.4692, 0.1985, 0.4883], ["Si", 0.0887, 0.4152, 0.7383], ["O", 0.1142, 0.5641, 0.4689], ["O", 0.8883, 0.4226, 0.5968], ["Ca", 0.3754, 0.6168, 0.7741], ["O", 0.7333, 0.5374, 0.6298], ["Ca", 0.4409, 0.9078, 0.7033], ["Si", 0.8975, 0.2489, 0.3415], ["O", 0.261, 0.3574, 0.3352], ["O", 0.8953, 0.8189, 0.565], ["O", 0.2026, 0.5625, 0.5644], ["O", 0.5477, 0.4482, 0.4672], ["Ca", 0.564, 0.6451, 0.244], ["O", 0.5955, 0.3848, 0.8565], ["Ca", 0.2511, 0.3058, 0.7068], ["O", 0.0194, 0.3761, 0.3713], ["O", 0.0051, 0.7474, 0.8781], ["O", 0.1305, 0.8122, 0.2608], ["O", 0.2564, 0.7361, 0.3669], ["O", 0.0524, 0.7281, 0.5879], ["Ca", 0.9948, 0.0506, 0.2734], ["Si", 0.3448, 0.951, 0.7978], ["Ca", 0.0017, 0.5518, 0.3971], ["O", 0.7555, 0.6854, 0.7635], ["Si", 0.3758, 0.3436, 0.6069], ["Si", 0.5198, 0.7608, 0.5106], ["O", 0.3984, 0.4284, 0.249], ["O", 0.8037, 0.4038, 0.4335], ["Ca", 0.6682, 0.0159, 0.5706], ["Ca", 0.7047, 0.9791, 0.416], ["O", 0.8233, 0.4804, 0.2296], ["O", 0.1426, 0.9758, 0.6592], ["Ca", 0.0806, 0.5801, 0.6387], ["O", 0.9196, 0.0433, 0.4514], ["O", 0.816, 0.8337, 0.2407], ["O", 0.2108, 0.0833, 0.2738], ["O", 0.5137, 0.7506, 0.7099], ["Ca", 0.8311, 0.1482, 0.7245], ["O", 0.1289, 0.2839, 0.2423], ["Si", 0.1575, 0.986, 0.7223], ["Ca", 0.1033, 0.2404, 0.4057], ["O", 0.6482, 0.329, 0.5599], ["Ca", 0.076, 0.0516, 0.5812], ["O", 0.8028, 0.1727, 0.8122], ["Ca", 0.6894, 0.4562, 0.3788], ["O", 0.2231, 0.129, 0.7503], ["Ca", 0.1073, 0.6371, 0.8374], ["Ca", 0.9142, 0.3975, 0.5056], ["O", 0.2521, 0.5448, 0.2775], ["Ca", 0.2455, 0.397, 0.5254], ["O", 0.3878, 0.2204, 0.5801], ["O", 0.1622, 0.201, 0.8656], ["Ca", 0.3718, 0.6319, 0.6308], ["Ca", 0.0383, 0.2857, 0.8429], ["O", 0.2001, 0.991, 0.5275], ["O", 0.67, 0.9867, 0.6671], ["O", 0.0398, 0.4564, 0.8915], ["Si", 0.9514, 0.7246, 0.5435], ["O", 0.8969, 0.5249, 0.8017], ["O", 0.7812, 0.1587, 0.4914], ["O", 0.5338, 0.7724, 0.5728], ["O", 0.5329, 0.6109, 0.3996], ["Si", 0.2291, 0.6443, 0.5107], ["O", 0.7209, 0.7705, 0.657], ["Si", 0.1707, 0.9394, 0.2992], ["O", 0.6294, 0.3034, 0.2963], ["Si", 0.4312, 0.2932, 0.4499], ["Si", 0.6272, 0.706, 0.3488], ["O", 0.2869, 0.281, 0.4567], ["O", 0.0241, 0.7699, 0.4841], ["Si", 0.8726, 0.4925, 0.7398], ["Si", 0.2602, 0.4085, 0.2757], ["Ca", 0.0893, 0.9843, 0.8601], ["O", 0.62, 0.6993, 0.4944], ["Si", 0.8499, 0.8461, 0.7712], ["O", 0.9379, 0.3924, 0.7236], ["O", 0.201, 0.4929, 0.6937], ["O", 0.5123, 0.7187, 0.3165], ["Ca", 0.2711, 0.9136, 0.5997], ["H", 0.1549, 0.2883, 0.2064], ["H", 0.8035, 0.4335, 0.1968], ["H", 0.8291, 0.8465, 0.2036], ["H", 0.5105, 0.9545, 0.2104], ["H", 0.5825, 0.3661, 0.8931], ["H", 0.9679, 0.4365, 0.9153], ["H", 0.7524, 0.081, 0.8245], ["H", 0.0164, 0.7376, 0.9146]]}, "structure_after_r2scan": {"lattice_angstrom": [[11.424, 0.0, 0.0], [-5.712, 9.894, 0.0], [0.0, 0.0, 25.755]], "sites_fractional": [["W", 0.1763, 0.6134, 0.0538], ["Se", 0.8418, 0.2801, 0.9891], ["Se", 0.8422, 0.2812, 0.119], ["W", 0.3414, 0.9479, 0.0533], ["Se", 0.0101, 0.613, 0.9897], ["Se", 0.0097, 0.615, 0.1186], ["W", 0.1752, 0.1149, 0.0531], ["Se", 0.842, 0.782, 0.9883], ["Se", 0.8431, 0.7808, 0.117], ["W", 0.3413, 0.4464, 0.054], ["Se", 0.0085, 0.1153, 0.9882], ["Se", 0.0086, 0.114, 0.1184], ["W", 0.5086, 0.7823, 0.0535], ["Se", 0.1761, 0.4471, 0.9886], ["Se", 0.1756, 0.4475, 0.1192], ["W", 0.5065, 0.2799, 0.0531], ["Se", 0.1759, 0.9489, 0.9881], ["Se", 0.1754, 0.9485, 0.1184], ["W", 0.6753, 0.615, 0.0531], ["Se", 0.3409, 0.2813, 0.9878], ["Se", 0.3409, 0.2796, 0.1188], ["W", 0.8416, 0.9485, 0.0533], ["Se", 0.5074, 0.6143, 0.9889], ["Se", 0.5092, 0.6154, 0.1181], ["W", 0.6751, 0.1145, 0.0539], ["Se", 0.3415, 0.7808, 0.9885], ["Se", 0.3418, 0.7817, 0.1185], ["W", 0.8425, 0.4473, 0.0538], ["Se", 0.5087, 0.1142, 0.9884], ["Se", 0.5077, 0.1145, 0.1183], ["W", 0.01, 0.7817, 0.0532], ["Se", 0.6757, 0.4478, 0.9888], ["Se", 0.6732, 0.4468, 0.1171], ["W", 0.0094, 0.2818, 0.0537], ["Se", 0.675, 0.9485, 0.9885], ["Se", 0.6753, 0.9481, 0.1187], ["O", 0.8673, 0.5334, 0.3256], ["O", 0.4701, 0.2672, 0.3956], ["Ca", 0.8927, 0.7169, 0.2803], ["O", 0.4983, 0.0574, 0.7797], ["Ca", 0.2881, 0.767, 0.2767], ["O", 0.7064, 0.4003, 0.7349], ["O", 0.2925, 0.0278, 0.8404], ["O", 0.3654, 0.6589, 0.4869], ["O", 0.4355, 0.4518, 0.6547], ["Ca", 0.7819, 0.6226, 0.8405], ["O", 0.9454, 0.1581, 0.3369], ["O", 0.3063, 0.7875, 0.65], ["O", 0.2644, 0.8163, 0.5176], ["Ca", 0.3199, 0.5925, 0.3707], ["Si", 0.5048, 0.211, 0.5569], ["O", 0.8953, 0.0859, 0.557], ["Ca", 0.9297, 0.8812, 0.4149], ["O", 0.7891, 0.9317, 0.7392], ["O", 0.8541, 0.3098, 0.286], ["Ca", 0.5683, 0.0969, 0.3142], ["Ca", 0.3967, 0.2818, 0.3096], ["Si", 0.9078, 0.1455, 0.4993], ["O", 0.8275, 0.5769, 0.538], ["O", 0.2393, 0.9348, 0.4326], ["O", 0.8476, 0.8677, 0.8349], ["O", 0.3071, 0.9846, 0.3332], ["O", 0.7513, 0.8647, 0.3667], ["Si", 0.6692, 0.8585, 0.6923], ["Si", 0.3245, 0.9093, 0.3866], ["Si", 0.189, 0.8947, 0.4926], ["Ca", 0.6581, 0.2661, 0.8056], ["O", 0.4923, 0.0697, 0.5715], ["O", 0.7443, 0.1823, 0.3703], ["O", 0.0534, 0.2659, 0.7447], ["Si", 0.7895, 0.4093, 0.2853], ["O", 0.032, 0.9094, 0.3345], ["Ca", 0.3451, 0.2688, 0.8198], ["Si", 0.7777, 0.4672, 0.5888], ["O", 0.2516, 0.9275, 0.7428], ["Si", 0.6256, 0.6196, 0.4473], ["O", 0.7724, 0.6679, 0.425], ["O", 0.9609, 0.6245, 0.7056], ["O", 0.4822, 0.9473, 0.2473], ["Ca", 0.9104, 0.7592, 0.662], ["O", 0.0164, 0.9227, 0.7581], ["O", 0.3168, 0.804, 0.8113], ["Ca", 0.6307, 0.2034, 0.4434], ["O", 0.668, 0.6304, 0.3141], ["Ca", 0.6018, 0.5217, 0.7122], ["O", 0.4092, 0.4563, 0.7678], ["O", 0.4856, 0.9873, 0.3933], ["O", 0.2179, 0.2844, 0.6011], ["O", 0.5778, 0.9116, 0.4877], ["O", 0.0377, 0.2947, 0.4898], ["O", 0.1435, 0.4944, 0.7949], ["Ca", 0.6554, 0.6565, 0.5804], ["O", 0.4466, 0.468, 0.5553], ["O", 0.4609, 0.2187, 0.4958], ["Si", 0.0851, 0.4208, 0.7398], ["O", 0.1085, 0.577, 0.4734], ["O", 0.8964, 0.4353, 0.5988], ["Ca", 0.3699, 0.6271, 0.7756], ["O", 0.7288, 0.5365, 0.6311], ["Ca", 0.4516, 0.9282, 0.7036], ["Si", 0.8936, 0.2653, 0.3432], ["O", 0.2603, 0.3732, 0.3365], ["O", 0.887, 0.8219, 0.5691], ["O", 0.2113, 0.579, 0.5671], ["O", 0.5551, 0.4613, 0.4591], ["Ca", 0.5578, 0.6565, 0.2446], ["O", 0.5892, 0.3906, 0.8548], ["Ca", 0.2552, 0.3235, 0.7038], ["O", 0.0156, 0.3917, 0.3735], ["O", 0.9951, 0.7475, 0.8793], ["O", 0.1282, 0.8255, 0.2621], ["O", 0.252, 0.7506, 0.3705], ["O", 0.052, 0.7391, 0.5903], ["Ca", 0.9868, 0.0596, 0.2764], ["Si", 0.3426, 0.9558, 0.7994], ["Ca", 0.9977, 0.5671, 0.4002], ["O", 0.7752, 0.6964, 0.7578], ["Si", 0.383, 0.3625, 0.6022], ["Si", 0.5178, 0.7655, 0.5107], ["O", 0.3922, 0.4398, 0.2492], ["O", 0.7991, 0.4137, 0.4348], ["Ca", 0.6636, 0.0199, 0.5698], ["Ca", 0.7013, 0.9924, 0.4162], ["O", 0.8193, 0.4979, 0.2305], ["O", 0.1224, 0.9729, 0.6636], ["Ca", 0.0864, 0.5939, 0.6404], ["O", 0.9164, 0.0535, 0.4517], ["O", 0.8119, 0.8451, 0.2377], ["O", 0.2089, 0.0978, 0.2737], ["O", 0.5174, 0.7681, 0.7159], ["Ca", 0.8333, 0.1543, 0.7255], ["O", 0.1264, 0.2935, 0.243], ["Si", 0.163, 0.9989, 0.725], ["Ca", 0.0991, 0.2539, 0.406], ["O", 0.6615, 0.3315, 0.5587], ["Ca", 0.0644, 0.0546, 0.5836], ["O", 0.8038, 0.1789, 0.8136], ["Ca", 0.6847, 0.464, 0.3801], ["O", 0.2479, 0.1521, 0.7436], ["Ca", 0.1004, 0.6398, 0.8391], ["Ca", 0.9082, 0.4041, 0.5063], ["O", 0.246, 0.5567, 0.2786], ["Ca", 0.2405, 0.4082, 0.5235], ["O", 0.4202, 0.2409, 0.6004], ["O", 0.1548, 0.1998, 0.8642], ["Ca", 0.3773, 0.6438, 0.6357], ["Ca", 0.0355, 0.2913, 0.8436], ["O", 0.2023, 0.0071, 0.5322], ["O", 0.6749, 0.9939, 0.6675], ["O", 0.0306, 0.457, 0.896], ["Si", 0.9492, 0.734, 0.5463], ["O", 0.8893, 0.5229, 0.8039], ["O", 0.7758, 0.1656, 0.4917], ["O", 0.529, 0.7719, 0.5731], ["O", 0.5354, 0.6357, 0.4001], ["Si", 0.229, 0.6577, 0.5132], ["O", 0.7065, 0.7648, 0.6586], ["Si", 0.1688, 0.9541, 0.2996], ["O", 0.6278, 0.3211, 0.2971], ["Si", 0.4289, 0.3056, 0.4512], ["Si", 0.6262, 0.7249, 0.348], ["O", 0.2865, 0.2993, 0.4547], ["O", 0.0235, 0.7867, 0.4877], ["Si", 0.8688, 0.4965, 0.7413], ["Si", 0.2549, 0.421, 0.2767], ["Ca", 0.0775, 0.9814, 0.8553], ["O", 0.6202, 0.7063, 0.4952], ["Si", 0.8535, 0.854, 0.7736], ["O", 0.9319, 0.3936, 0.7264], ["O", 0.1972, 0.5034, 0.6956], ["O", 0.5085, 0.7354, 0.3162], ["Ca", 0.2697, 0.9243, 0.6035], ["H", 0.1694, 0.2808, 0.2129], ["H", 0.7684, 0.4538, 0.1997], ["H", 0.8288, 0.8638, 0.2012], ["H", 0.4913, 0.9816, 0.2126], ["H", 0.5734, 0.37, 0.8913], ["H", 0.9393, 0.4344, 0.904], ["H", 0.7514, 0.0875, 0.8264], ["H", 0.0135, 0.7421, 0.9154]]}, "definitions": "The barrier for holes is the channel's valence edge less the insulator's, and that for electrons is the insulator's conduction edge less the channel's. By our own rule, the glass's valence edge passes over one filled level for every 20 anions, which in oxides usually puts it 0.2 to 0.7 eV under the highest, and with nitrogen can put it further. Its conduction edge passes over up to as many empty levels that are spread over fewer than ten atoms.", "run_times": ["r²SCAN and HSE06 on the channel in our DFT code, 2 runs (3 to 12 atoms): 24 to 45 s each on 16 vCPUs (AMD EPYC, Intel Xeon).", "melt, quench and vibrations of the glass with PET-MAD, 6 runs (113 atoms): 1,828 to 2,548 s each on 4 vCPUs (AMD EPYC).", "r²SCAN relaxation of the glass in our DFT code, 6 runs (113 atoms): 233 to 663 s each on 16 vCPUs (AMD EPYC, Intel Xeon).", "levels of the glass in our DFT code, once with HSE06 and twice with dielectric-dependent PBE0, 6 runs (113 atoms): 206 to 513 s each on 16 vCPUs (AMD EPYC, Intel Xeon).", "melt and quench of the film with PET-MAD, 16 runs (144 atoms): 1,176 to 3,022 s each on 4 vCPUs (AMD EPYC, Intel Xeon).", "relaxation of the sheet on the film with PET-MAD and D3, 16 runs (180 atoms): 320 to 656 s each on 4 vCPUs (AMD EPYC, Intel Xeon).", "r²SCAN+rVV10 relaxation of the stack in our DFT code, 16 runs (180 atoms): 82 to 363 s each on 16 vCPUs (AMD EPYC, Intel Xeon)."]}